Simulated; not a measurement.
{"material": "amorphous Al₅₄La₄₆ oxynitride with 5% N", "nominal_atomic_percent": {"Al": 21.92, "La": 18.67, "N": 2.97, "O": 56.44}, "how_its_cells_were_made": "The learned potential PET-MAD-S 1.6 cooled 6 melts of about 101 atoms (starting temperature 3400 to 4200 K) at 76 to 93 K/ps, with its pressure corrected to DFT's, to 45% of their starting temperature, and then to 300 K in a few ps. VASP, in r²SCAN+rVV10 without spin, then relaxed each glass's atoms and volume at 0 K. Springs kept the hot anions from pairing. So fast a quench leaves more disorder than a real glass has, and the composition may really crystallise or unmix.", "cell": "Number 3 of 6. One cell's values scatter about the glass's.", "atoms_in_the_cell": {"Al": 22, "La": 19, "N": 3, "O": 57}, "structure": {"method": "A learned potential's quench, last relaxed in r²SCAN+rVV10 by our DFT code.", "cubic_cell_side_angstrom": 11.42, "positions_angstrom": {"Al": [[9.34, 9.11, 10.93], [6.83, 0.74, 1.87], [11.36, 6.66, 6.95], [4.65, 7.52, 1.55], [7.63, 8.42, 4.66], [11.05, 8.54, 9.28], [1.79, 3.41, 4.98], [3.29, 1.92, 6.99], [7.45, 8.93, 1.5], [3.48, 0.7, 9.31], [8.47, 7.47, 7.58], [5.73, 2.34, 11.07], [4.64, 4.0, 8.93], [0.5, 9.19, 0.91], [2.64, 1.64, 0.25], [9.7, 11.28, 1.64], [4.57, 8.46, 4.4], [0.58, 3.88, 1.04], [9.2, 5.81, 5.25], [8.28, 0.21, 4.33], [7.7, 1.66, 8.7], [7.19, 4.78, 7.4]], "La": [[2.74, 7.69, 9.72], [10.51, 9.11, 4.45], [3.82, 3.75, 2.41], [10.14, 2.85, 6.66], [0.67, 1.08, 3.15], [1.9, 6.88, 3.23], [6.61, 6.32, 10.72], [3.95, 0.2, 3.9], [5.41, 9.88, 7.63], [4.07, 10.31, 0.44], [10.1, 6.43, 1.33], [2.03, 9.53, 6.39], [6.47, 2.51, 5.54], [8.84, 10.64, 7.32], [3.36, 5.86, 6.62], [6.96, 5.63, 3.15], [9.06, 3.05, 0.21], [1.33, 4.14, 9.42], [0.27, 0.25, 8.81]], "N": [[2.22, 3.37, 0.44], [8.81, 7.54, 5.75], [10.94, 8.17, 11.09]], "O": [[1.97, 0.76, 10.3], [7.44, 8.82, 8.0], [1.27, 6.18, 7.98], [9.25, 5.68, 3.51], [7.69, 6.1, 8.41], [8.32, 8.45, 3.02], [3.97, 2.38, 8.59], [1.14, 9.19, 8.71], [7.77, 3.19, 7.82], [5.44, 4.52, 7.4], [3.99, 6.03, 2.12], [6.08, 7.62, 4.59], [4.48, 1.45, 5.82], [1.83, 10.75, 4.36], [6.38, 7.42, 1.65], [2.18, 8.97, 0.46], [7.92, 10.1, 5.13], [11.36, 10.89, 1.19], [0.62, 5.36, 2.0], [9.39, 1.18, 8.56], [4.3, 1.32, 10.88], [4.14, 8.79, 2.69], [8.62, 1.35, 5.6], [4.62, 7.8, 11.21], [3.46, 5.27, 9.12], [9.87, 9.91, 9.44], [7.26, 1.86, 10.36], [8.5, 1.13, 1.43], [3.78, 8.06, 7.76], [0.54, 7.68, 5.62], [2.38, 4.96, 4.45], [0.08, 8.3, 2.45], [10.49, 5.26, 6.32], [6.77, 0.79, 3.65], [2.88, 0.63, 1.69], [2.63, 2.31, 3.86], [4.19, 10.49, 9.5], [2.46, 3.4, 6.61], [0.21, 2.67, 4.91], [8.0, 5.07, 0.81], [8.01, 8.02, 11.25], [4.51, 9.92, 5.39], [9.77, 11.29, 3.42], [0.31, 2.53, 8.33], [6.77, 0.47, 7.81], [5.86, 2.13, 1.38], [5.57, 3.98, 10.42], [11.07, 10.52, 6.54], [7.79, 4.79, 5.71], [5.69, 3.87, 3.82], [2.63, 0.41, 7.66], [8.84, 9.99, 0.92], [6.33, 10.46, 1.49], [10.95, 2.56, 1.59], [10.22, 7.5, 8.11], [10.95, 4.48, 11.09], [3.22, 7.59, 5.05]]}}, "density": {"method": "The volume that VASP's r²SCAN+rVV10 gave after the learned potential's quench.", "known_error": "It was 4% from the measured density (root mean square) in 45 oxide glasses and dense films.", "g_per_cm3": 4.67}, "thermal_conductivity": {"method": "Calculated by the harmonic theory of Allen and Feldman, in r²SCAN+rVV10 without spin, by our plane-wave PAW DFT code. That relaxed the cell's atoms again at its volume, to 0.003 eV/Å, and found its force constants by perturbation theory, at 500 eV and Γ. They were interpolated to 4×4×4 wavevectors, with the long-ranged forces of the Born charges. A mode's diffusivity sums its couplings to the others by the heat flux, and we gave that sum's delta function a Gaussian's standard deviation of 1.1 meV, which is four spacings of the lower half of the modes. The modes have Bose–Einstein statistics, and the structure is frozen at every temperature. Anharmonicity, the long free paths of sound waves, any electrons' heat and a film's interfaces are left out.", "known_error": "It usually reads low, and it failed its check on films. For about 55 bulk oxide glasses at room temperature, it gave a median 0.8 of the measured value, and 0.65 to 1.1 for eight in ten. About a quarter of those were measured as diffusivities, which we multiplied by our own heat capacities. For 19 oxide and nitride films the median was 0.8 too, but that range was 0.5 to 1.6, and it predicted the changes between one laboratory's films no better than assuming none. In–Zn and In–Ga–Zn oxides read 0.45 to 0.75, and no oxide of Hf or Zr could be checked. Other temperatures are nearly unchecked, and the cold values can be much lower still, as Si₃N₄'s was at 100 K.", "at_300_k_w_per_m_k": 0.741, "along_x_y_and_z_at_300_k_w_per_m_k": [0.771, 0.703, 0.749], "by_temperature_w_per_m_k": {"100 K": 0.377, "150 K": 0.521, "200 K": 0.621, "250 K": 0.691, "300 K": 0.741, "400 K": 0.804, "500 K": 0.84, "600 K": 0.862}}, "dielectric_response": {"method": "Perturbation theory in r²SCAN+rVV10 by our DFT code, on a shifted 2×2×2 mesh, with the ions' part from the harmonic modes at Γ. One soft mode can dominate that part in a cell.", "known_error": "These weren't themselves checked against measurements. In 356 oxide cells both constants were a median 2% above those of a method in VASP, whose static constant erred by about 25% against measured oxides. That one was 1.6 to 1.8 times too high for five of nine films with much La or Zr, and only 0.4 to 0.6 of the four highest measured constants, those of Nb₂O₅, SrTa₂O₆, LaLuO₃ and a bismuth borate.", "electronic_dielectric_constant": 3.49, "static_dielectric_constant": 14.3, "mean_born_charges_e": {"Al": 2.59, "La": 3.97, "N": -2.4, "O": -2.2}}, "run_times": ["r²SCAN+rVV10 relaxation, perturbation theory with a field and Allen–Feldman sums in our DFT code (101 atoms): 688 s on 16 vCPUs (AMD EPYC)."]}